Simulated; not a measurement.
{"series": "Knocking atoms off a rearranged form of amorphous Al₂O₃ with OH, then modified (added HF: 1 in the cell, or 0.9 per nm²), along the normal", "what_changes": "the kicked atoms", "about": "These values are gathered from the members' own records, and the series may have further members that aren't given here. A pair of members is compared in the methods that have both. The methods disagree on it if two put it in opposite orders, each by more than any stated margin, and it's otherwise too close to tell if one is within that margin. Signs are counted likewise. A percentage is null where the mean size is within the margin. Agreement between methods doesn't show that they're right.", "quantities": [{"quantity": "the least kick that takes it off, in eV", "methods_and_checks": ["Molecular dynamics in r²SCAN in VASP, on few k-points, with each threshold found to within 3%. Where surfaces are compared, each has one site, chosen for its few bonds to the host, and beside a foreign atom if any is. It needn't be the easiest site. A group's atoms all get the same velocity, and the threshold for a recoil of just one of them could be quite different. A sample was searched again in other functionals. Three thresholds in r²SCAN were checked against electron-beam damage. A threshold's largest part is the energy to free an atom, which was checked by 24 elements' cohesive energies, without zero-point or spin–orbit terms. In r²SCAN those are a mean of 0.36 eV (6%) off, and the differences between elements 0.51 eV (25%), of which 94% have the right sign. The three thresholds meet the marks that were set beforehand, and those differences miss theirs, of 20%. Neither check has a surface of this sort, so it's unchecked."], "members": [{"member": "AlF(OH) from atom 84, with 2 bonds to O", "note": "Its own record lists doubts.", "r²SCAN": 15.8}, {"member": "F from atom 108, with 1 bond to Al", "note": "Its own record lists doubts.", "r²SCAN": 8.54}]}, {"quantity": "the frozen removal energy, in eV", "methods_and_checks": ["In VASP, on few k-points. The energy to take the kicked atoms far away with every atom frozen, theirs and the slab's, as single points on the r²SCAN structure. The slab and the free atoms are each neutral, and each the lowest that a few starting spins led to. The other methods start from r²SCAN's electronic states, and only rVV10 has long-range dispersion. Nothing relaxes, so it's more than a desorption energy. It can't be measured."], "members": [{"member": "AlF(OH) from atom 84, with 2 bonds to O", "note": "Its own record lists doubts.", "r²SCAN": 8.55, "r²SCAN+rVV10": 8.81, "PBEsol": 8.15, "RPBE": 7.03, "HSE06": 8.61}, {"member": "F from atom 108, with 1 bond to Al", "note": "Its own record lists doubts.", "r²SCAN": 7.16, "r²SCAN+rVV10": 7.18, "PBEsol": 7.37, "RPBE": 6.86, "HSE06": 6.99}], "agreement": {"margin": 0.1, "all methods": {"on_each_member's_sign": {"agree": 2, "disagree": 0}, "on_each_pair's_order": {"agree": 1, "disagree": 0}}, "r²SCAN+rVV10 against r²SCAN": {"on_each_member's_sign": {"agree": 2, "disagree": 0}, "on_each_pair's_order": {"agree": 1, "disagree": 0}, "mean_difference": 0.14, "mean_absolute_difference_as_percent_of_the_mean_size": 1.8, "mean_absolute_difference_in_changes_between_members_as_percent_of_their_mean_size": 17.3}, "PBEsol against r²SCAN": {"on_each_member's_sign": {"agree": 2, "disagree": 0}, "on_each_pair's_order": {"agree": 1, "disagree": 0}, "mean_difference": -0.095, "mean_absolute_difference_as_percent_of_the_mean_size": 3.9, "mean_absolute_difference_in_changes_between_members_as_percent_of_their_mean_size": 43.9}, "RPBE against r²SCAN": {"on_each_member's_sign": {"agree": 2, "disagree": 0}, "on_each_pair's_order": {"agree": 1, "disagree": 0}, "mean_difference": -0.91, "mean_absolute_difference_as_percent_of_the_mean_size": 11.6, "mean_absolute_difference_in_changes_between_members_as_percent_of_their_mean_size": 87.8}, "HSE06 against r²SCAN": {"on_each_member's_sign": {"agree": 2, "disagree": 0}, "on_each_pair's_order": {"agree": 1, "disagree": 0}, "mean_difference": -0.055, "mean_absolute_difference_as_percent_of_the_mean_size": 1.5, "mean_absolute_difference_in_changes_between_members_as_percent_of_their_mean_size": 16.5}}}]}